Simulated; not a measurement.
{"title": "F₂ splitting its F–F bond, from starts over GaF and As, on bare GaAs(110) (after 1 F₂)", "sort": "a cation's further halogenation", "process": "chemical etching, by neutral molecules or atoms in a vacuum, with no ions, light or solvent", "equation": "*GaF + F₂(g) → *GaF–F + F (on 1 As), where F63 is shared with Ga53", "notation": "A star marks an atom that is bound to the rest of the solid, a dot a dangling bond, and (g) one molecule or atom in the gas. A cation is written with every halogen that touches it, shared ones included, and without its other anions, so that isn't its valence.", "surface": "bare GaAs(110). The surface had already been through *Ga + *As + F₂(g) → *Ga–F + *As–F. Each earlier step gave the lowest such product that a search found, whatever its barrier.", "molecules": ["F₂, fluorine"], "series": [{"series": "A molecule parts over two of the surface's atoms (the etchant: F₂; the proton's relay: none; the earlier steps: 1 × F₂ on one cation; the atoms to which its halves are drawn: a cation and As)", "what_changes": "the surface and its site", "here": "bare GaAs(110); Ga and As"}, {"series": "A molecule parts over two of the surface's atoms (the etchant: F₂; the proton's relay: none; the surface: bare GaAs(110); the atoms to which its halves are drawn: Ga and As; the earlier steps' gas: F₂)", "what_changes": "the number of earlier steps on that atom", "here": "1"}, {"series": "A molecule parts over two of the surface's atoms (the etchant: X₂; the proton's relay: none; the surface: bare GaAs(110); the earlier steps: 1 × X₂ on one Ga; the atoms to which its halves are drawn: Ga and As)", "what_changes": "the halogen X", "here": "F"}], "method": {"slab": "The slab was cut from the bulk crystal, with 5 atomic layers and a bare, relaxed back. The lowest 2 are held. For this record DFT relaxed all but the 24 held atoms of the slab's 62 (Ga₃₀As₃₀F₂), in a periodic cell of 11.98 by 11.30 Å at 90° (1.35 nm²) that is 25 Å high. The cell's sides and the held atoms' places were set beforehand, with our DFT code, another plane-wave PAW code.", "dft": "Plane-wave PAW DFT in VASP 6.6.1, with a cutoff of 500 eV, a 2×2 mesh of k-points shifted from Γ by 0.5 and 0.5 of a step, Gaussian smearing of 0.01 eV and a dipole correction. Each gas is one molecule in a box, at the same cutoff. The PAW datasets are VASP's As_GW, As_d, F_GW_new and Ga_d, whose projectors are applied in real space on slabs. Of an element's two, the one with the d shell as valence is for its atoms in the bonds that the search named, those that leave, those bound to N, O or F before the step, and a gas's. Structures were converged on r²SCAN+rVV10's own forces, to 0.045 eV/Å unless a doubt says otherwise, by our optimiser, in which a learned potential only chooses the next point. Each energy is then a single point from a fresh start, with its total moment held at a whole number. Where a closed shell on a slab had orbitals that polarise easily, or a narrow gap, a start with opposed moments was tried too, and a triplet if that won, if the gap was narrow or, in r²SCAN+rVV10, if one atom had filled and empty levels close together. A molecule with a small gap was tried at other total moments. Other methods began from r²SCAN+rVV10's moments, and on a slab kept an open shell's total. The lowest state is given, and that search can miss a lower one. The values in HSE06-D3(BJ), rev-vdW-DF2 and RPBE are such single points on r²SCAN+rVV10's structures, and not those methods' own minima or saddles. RPBE has no dispersion term, so can put a state that dispersion binds, as it does a large adsorbed molecule, far too high. Short launches in RPBE start each run, seed its spins, and print the charges of r²SCAN+rVV10's orbitals, which they then hold still. Their energies and forces, of which VASP can warn, aren't used. HSE06's exact exchange is on VASP's coarser grid (PRECFOCK = Fast), which by an estimate puts about 1% of such cases off by 0.02 to 0.05 eV, or over 10% of a small value.", "search": "Paths were searched with the potential PET-MAD (PET-MAD-S 1.6, learned from r²SCAN without spin), with D3(BJ) added. From 4 choices of reacting atoms it relaxed 99 poses with the bonds half made, tried to climb from 16 of them to saddles, and drove the bonds from 10 other starts, and found 10 paths, repeats included. The choices were of these sorts: over two bonded atoms; over two atoms that aren't bonded. 2 of the lowest paths were then tried in DFT. The record gives one that runs downhill from the gas if there is one, and otherwise the lowest, preferring those without side reactions. Each saddle has a negative curvature in DFT, and was followed down on both sides. A lower path, or another reaction altogether, may exist. Any barrier between the gas and the path's start wasn't searched for in DFT. Beside those counts, a second search from 40 new starts, with another learned potential, offered DFT no further path.", "zero_point_terms": "They are harmonic, from the vibrations of 11 atoms at and around the reacting bonds, with all the others held. DFT's are from central differences of 0.03 Å, which soften the turning of an X–H, so that a free H₂'s or HF's reads up to about 200i cm⁻¹. "}, "known_errors": ["This sort of step hasn't been checked against measurements. Where 17 saddles from the same search were set against experiments, mostly for small molecules on silicon and metals, r²SCAN+rVV10's energy from the gas was off by 0.38 eV on average (70% of their mean size), and too low in 16. These checks, and any counts of repeated searches, are from calculations in our DFT code, another code. The quickest 26 of 28 steps that were searched afresh in both codes had the same sort of outcome, though in one a search found only a part of the path. Their r²SCAN+rVV10 barriers and other energies differed by a mean 0.018 eV (under 2%), and by at most 0.05 eV but for two reaction energies (0.13 and 0.28 eV), whose searches probably found different products. The other 2 weren't compared.", "In a random 44 steps with a whole barrier, a harder search from another seed moved that by a mean 0.04 eV (3%), and lowered no highest saddle by over 0.05 eV, but in two it found only a barrier 0.3 or 0.5 eV (5 or 48%) higher. Of eight with a partial or stray path, it lowered one by 1.05 eV (75% of those barriers' mean). Of 11 with no barrier, it gave a saddle in one. ", "Energies are electronic ones, extrapolated to no smearing, with no zero-point, thermal or entropy terms and no spin–orbit coupling. They hold for this slab and coverage, and the slab's size wasn't varied for this case.", "A surface that earlier steps prepared may not be in its lowest form. "], "doubts": ["In this step both of the molecule's halves form new bonds. A step in which one atom is taken and the rest escapes as a radical wasn't searched, and may be easier.", "Some of these results are doubtful; see the notes after them."], "reacting_bonds": {"mechanism_searched": "The molecule's F goes to Ga. Its other F is drawn towards As, but may end elsewhere.", "site_and_mechanism": "over two atoms that aren't bonded", "bonds_to_form": ["Ga49–F63"], "bonds_to_break": ["F63–F64"], "pairs_that_the_search_drew_together": ["As60–F64"]}, "outcome": "One saddle was found on the path. On its path the gas has already split at other atoms by the path's start, at -5.78 eV in r²SCAN+rVV10, and the way on to the named cation is uphill.", "values": [{"quantity": "barrier, for a later part of the step", "definition": "The energy of the saddle less that of the path's start.", "eV": {"r²SCAN+rVV10": 0.37, "HSE06-D3(BJ)": 0.44, "rev-vdW-DF2": 0.35, "RPBE": 0.42}, "agreement": "The slab's 3 methods with dispersion span 0.09 eV, or 24% of r²SCAN+rVV10's value.", "zero_point_term_to_add_eV": {"r²SCAN+rVV10": -0.01}}, {"quantity": "saddle's energy from the gas, for a later part of the step", "definition": "The energy of the saddle less that of the reactants apart. It's negative where the saddle lies below the gas's level.", "eV": {"r²SCAN+rVV10": -5.41, "HSE06-D3(BJ)": -5.2, "rev-vdW-DF2": -5.22, "RPBE": -4.71}, "agreement": "The slab's 3 methods with dispersion agree on the sign, and span 0.21 eV, or 4% of r²SCAN+rVV10's value. RPBE, without dispersion, has the same sign as r²SCAN+rVV10.", "zero_point_term_to_add_eV": {"r²SCAN+rVV10": 0.03}}, {"quantity": "reverse barrier, for a part of the step", "definition": "The energy of the saddle less that of the path's end.", "eV": {"r²SCAN+rVV10": 0.04, "HSE06-D3(BJ)": 0.01, "rev-vdW-DF2": 0.03, "RPBE": -0.01}, "agreement": "The slab's 3 methods with dispersion span 0.03 eV.", "zero_point_term_to_add_eV": {"r²SCAN+rVV10": -0.01}}, {"quantity": "adsorption energy", "definition": "The energy of the adsorbed complex less that of the reactants apart. It's negative where the gas binds, before it reacts. Only places near the reacting sites were searched.", "eV": {"r²SCAN+rVV10": -0.16, "HSE06-D3(BJ)": -0.06, "rev-vdW-DF2": -0.13, "RPBE": 0.03}, "agreement": "The slab's 3 methods with dispersion agree on the sign, and span 0.10 eV, or 62% of r²SCAN+rVV10's value.", "zero_point_term_to_add_eV": {"r²SCAN+rVV10": 0.01}}, {"quantity": "reaction energy", "definition": "The energy of the path's end less that of the reactants apart. It's negative where the step releases energy. The product is the minimum in which this path ends, and may not be the lowest.", "eV": {"r²SCAN+rVV10": -5.45, "HSE06-D3(BJ)": -5.2, "rev-vdW-DF2": -5.25, "RPBE": -4.7}, "agreement": "The slab's 3 methods with dispersion agree on the sign, and span 0.25 eV, or 5% of r²SCAN+rVV10's value. RPBE, without dispersion, has the same sign as r²SCAN+rVV10.", "zero_point_term_to_add_eV": {"r²SCAN+rVV10": 0.03}}], "notes": ["In the potential, 4 of the 10 paths that were found reached the product with no saddle.", "No rate is given, since the barrier or the vibrations that were calculated don't support one."], "states": {"about": "All of these are r²SCAN+rVV10's, unless a key names another method. An atom's number is its place in the cell, and a bonded neighbour is any atom within about 1.3 times the sum of the covalent radii, which at a saddle can be a mere contact. Energies count from the surface before the step, with any arriving gas far away. An imaginary wavenumber is from DFT's curvature along a direction that the optimiser's model gave, so its size is roughly a lower limit. A slab's gap and edges are those of the whole thin slab at its k-points, surface states and underside included, so they aren't the material's own. Those points omit Γ, so they can overstate even the slab's gap, and serve only to compare states. Where a molecule has no bound empty level, its LUMO is a state of its box. The dipole is the whole cell's, and is positive where its positive end is on top. Bader's charges are from VASP's smooth valence density, in basins that critic2 found, and in tests lay up to 0.23 e from those of our DFT code (about 6% of Si's, and 10% of H's). ", "in_order": [{"state": "the surface before the step", "is": "a minimum", "bonded_neighbours_Å": {"Ga49": "F61 1.78, As59 2.42, As43 2.45, As55 2.56", "As60": "Ga50 2.42, Ga54 2.42, Ga37 2.47"}, "bader_charges_e": {"Ga49": 1.07, "As60": -0.54}, "gap_eV": {"r²SCAN+rVV10": 1.71, "HSE06-D3(BJ)": 2.06}, "band_edges_from_the_vacuum_eV": {"r²SCAN+rVV10": {"highest_filled": -5.97, "lowest_empty": -4.27}, "HSE06-D3(BJ)": {"highest_filled": -6.15, "lowest_empty": -4.09}}, "dipole_e_Å": -0.33}, {"state": "the arriving gas", "is": "a molecule of F₂", "lengths_Å": {"F63–F64": 1.4}, "bonded_neighbours_Å": {"F63": "F64 1.40", "F64": "F63 1.40"}, "bader_charges_e": {"F63": 0.0, "F64": 0.0}, "homo_lumo_gap_eV": {"r²SCAN+rVV10": 4.66, "HSE06-D3(BJ)": 7.13}}, {"state": "the adsorbed complex", "is": "a minimum off the path, the lowest that was found with the gas whole, which may lie at another site", "energy_eV": -0.16, "lengths_Å": {"F63–F64": 1.42, "F63–F61": 2.34, "F63–As60": 3.4}, "bonded_neighbours_Å": {"As60": "Ga54 2.42, Ga50 2.42, Ga37 2.47", "F61": "Ga49 1.79", "F63": "F64 1.42", "F64": "F63 1.42"}, "bader_charges_e": {"As60": -0.53, "F61": -0.72, "F63": 0.0, "F64": -0.04, "sum over the atoms from the gas": -0.05}, "gap_eV": {"r²SCAN+rVV10": 1.1, "HSE06-D3(BJ)": 2.06}, "dipole_e_Å": -0.39}, {"state": "the path's start", "is": "a minimum", "energy_eV": -5.78, "lengths_Å": {"Ga49–F63": 4.25, "F63–F64": 3.14, "As60–F64": 1.75}, "bonded_neighbours_Å": {"Ga49": "F61 1.78, As59 2.40, As43 2.48, As55 2.56", "As60": "F64 1.75, Ga54 2.48, Ga50 2.48, Ga37 2.51", "F63": "Ga53 1.79", "F64": "As60 1.75"}, "bader_charges_e": {"Ga49": 1.07, "As60": 0.17, "F63": -0.74, "F64": -0.65, "sum over the atoms from the gas": -1.38}, "gap_eV": {"r²SCAN+rVV10": 1.68, "HSE06-D3(BJ)": 2.06}, "dipole_e_Å": -0.63, "other_bonds_since_the_reactants": "Ga53–F63 formed"}, {"state": "the saddle", "is": "a saddle", "energy_eV": -5.41, "lengths_Å": {"Ga49–F63": 2.4, "F63–F64": 2.75, "As60–F64": 1.75}, "angles_deg": {"F64–F63–Ga49": 97}, "bonded_neighbours_Å": {"Ga49": "F61 1.77, As59 2.39, As43 2.53, As55 2.91", "As60": "F64 1.75, Ga54 2.47, Ga50 2.47, Ga37 2.52", "F63": "Ga53 1.88", "F64": "As60 1.75"}, "bader_charges_e": {"Ga49": 1.19, "As60": 0.18, "F63": -0.76, "F64": -0.65, "sum over the atoms from the gas": -1.4}, "gap_eV": {"r²SCAN+rVV10": 1.63, "HSE06-D3(BJ)": 2.02}, "dipole_e_Å": -0.51, "other_bonds_since_the_reactants": "Ga53–F63 formed"}, {"state": "the path's end", "is": "a minimum", "energy_eV": -5.45, "lengths_Å": {"Ga49–F63": 2.03, "F63–F64": 2.72, "As60–F64": 1.75}, "bonded_neighbours_Å": {"Ga49": "F61 1.77, F63 2.03, As59 2.39, As43 2.54", "As60": "F64 1.75, Ga54 2.47, Ga50 2.48, Ga37 2.52", "F63": "Ga53 1.99, Ga49 2.03", "F64": "As60 1.75"}, "bader_charges_e": {"Ga49": 1.28, "As60": 0.17, "F63": -0.76, "F64": -0.65, "sum over the atoms from the gas": -1.41}, "gap_eV": {"r²SCAN+rVV10": 1.62, "HSE06-D3(BJ)": 2.0}, "dipole_e_Å": -0.47, "other_bonds_since_the_reactants": "Ga53–F63 formed, and Ga49–As55 parted"}]}, "structures": {"about": "Positions in Å of the reacting groups and the atoms that hold them, with the vacuum along +z. The minima and saddles are r²SCAN+rVV10's. The slab is periodic in its plane, so two bonded atoms may be printed a cell apart.", "the path's start": "Ga37 1.97 -2.73 12.16; As43 4.00 -1.36 12.27; Ga49 3.73 0.05 14.30; Ga50 4.25 -5.38 13.82; Ga53 -0.01 0.18 14.28; Ga54 -0.24 -5.38 13.81; As55 5.95 1.31 14.08; As59 1.95 1.63 14.59; As60 2.00 -4.37 14.06; F61 4.10 -1.12 15.58; F63 -0.17 -1.09 15.53; F64 2.01 -3.35 15.48", "the saddle": "Ga37 1.97 -2.74 12.17; As43 3.95 -1.33 12.36; Ga49 3.32 -0.07 14.45; Ga50 4.26 -5.41 13.79; Ga53 0.17 0.27 14.11; Ga54 -0.23 -5.40 13.80; As55 5.87 1.29 14.17; As59 1.95 1.89 14.52; As60 2.01 -4.41 14.06; F61 4.03 -1.05 15.74; F63 1.18 -0.99 15.06; F64 2.07 -3.53 15.57", "the path's end": "Ga37 1.98 -2.75 12.16; As43 3.94 -1.32 12.38; Ga49 3.11 -0.20 14.51; Ga50 4.27 -5.42 13.79; Ga53 0.15 0.32 14.04; Ga54 -0.23 -5.41 13.79; As55 5.91 1.39 14.26; As59 1.95 1.89 14.51; As60 2.02 -4.43 14.05; F61 4.05 -1.02 15.76; F63 1.30 -1.01 14.97; F64 2.08 -3.54 15.56"}, "notes_on_the_results": {"doubts": ["At the path's start F63–F64 parted already. No saddle was located for that, and one may lie higher.", "One of the potential's lowest adsorbed complexes reacted as DFT relaxed it, by this step or another, so there may be a way with no barrier."]}, "run_times": ["search for the lowest product with the learned potential PET-MAD and D3(BJ), 2 runs (62 to 64 atoms): 125 to 180 s each on 16 vCPUs (AMD EPYC).", "r²SCAN+rVV10 relaxation in VASP, with the learned potential PET-MAD choosing the steps, 6 runs (60 to 64 atoms): 416 to 3,733 s each on 32 vCPUs (AMD EPYC, Intel Xeon).", "r²SCAN+rVV10 single point in VASP, after a rough start in RPBE, 9 runs (60 to 64 atoms): 377 to 2,321 s each on 32 vCPUs (AMD EPYC, Intel Xeon).", "r²SCAN+rVV10 relaxation of a molecule in VASP, with the learned potential PET-MAD choosing the steps (2 atoms): 123 s on 8 vCPUs (AMD EPYC).", "r²SCAN+rVV10 single point of a molecule in VASP, after a rough start in RPBE (2 atoms): 95 s on 8 vCPUs (AMD EPYC).", "relaxations with the learned potential PET-MAD and D3(BJ) (62 atoms): 70 s on 8 vCPUs (AMD EPYC).", "search for the step's paths with the learned potential PET-MAD and D3(BJ) (64 atoms): 626 s on 16 vCPUs (AMD EPYC).", "starts for a second search with the learned potential PET-MAD and D3(BJ) (64 atoms): 184 s on 8 vCPUs (AMD EPYC).", "searches for saddles and their ends with a learned potential, and not DFT (64 atoms): 224 s on one shared H100.", "r²SCAN+rVV10 search for saddles and their ends in VASP, with the learned potential PET-MAD choosing the steps, 3 runs (64 atoms): 7,978 to 29,183 s each on 32 vCPUs (AMD EPYC, Intel Xeon).", "rev-vdW-DF2 single point of a molecule in VASP, after a rough start in RPBE (2 atoms): 82 s on 8 vCPUs (AMD EPYC).", "RPBE single point of a molecule in VASP, after a rough start in RPBE (2 atoms): 48 s on 8 vCPUs (AMD EPYC).", "HSE06-D3(BJ) single point of a molecule in VASP, after a rough start in RPBE (2 atoms): 30 s on 8 vCPUs (AMD EPYC).", "rev-vdW-DF2 single point in VASP, after a rough start in RPBE, 5 runs (62 to 64 atoms): 585 to 1,114 s each on 32 vCPUs (AMD EPYC, Intel Xeon).", "RPBE single point in VASP, after a rough start in RPBE, 5 runs (62 to 64 atoms): 502 to 699 s each on 32 vCPUs (AMD EPYC, Intel Xeon).", "HSE06-D3(BJ) single point in VASP, after a rough start in RPBE, 5 runs (62 to 64 atoms): 3,469 to 13,643 s each on 32 vCPUs (AMD EPYC, Intel Xeon).", "r²SCAN+rVV10 force constants by finite differences in VASP, 5 runs (62 to 64 atoms): 6,791 to 25,253 s each on 32 vCPUs (AMD EPYC, Intel Xeon).", "r²SCAN+rVV10 force constants by finite differences in VASP (2 atoms): 323 s on 8 vCPUs (AMD EPYC)."]}